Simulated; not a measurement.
{"series": "The Si adatom on CaSi2 (space group R-3m)", "what_changes": "the face", "about": "These values are gathered from the members' own records, and the series may have further members that aren't given here. A pair of members is compared in the methods that have both. The methods disagree on it if two put it in opposite orders, each by more than any stated margin, and it's otherwise too close to tell if one is within that margin. Signs are counted likewise. A percentage is null where the mean size is within the margin. Agreement between methods doesn't show that they're right.", "quantities": [{"quantity": "its migration barrier in the easiest direction, in eV", "methods_and_checks": ["Plane-wave DFT, on the structures of each member's meta-GGA, which began from a learned potential's search. PBEsol and RPBE are single points. A migration barrier is the highest saddle of the lowest route found on which the defect advances without end, over the lowest form that has the same atoms, which needn't lie on that route. The faces are bare and relaxed, and are ideal cuts unless a note says otherwise. A plane's energy here is the mean of an ideal cut's two sides, so a single face of another plane can be lower. This method missed its lab check. The main method differed from 11 measured barriers of a metal's own adatom, on faces of Al, Cu, Ir, Rh and W, by 22% on average (9 too high), and gave no value for 1 more. Our limit for passing is 20%. Vacancies, formation energies and compounds' faces are unchecked."], "members": [{"member": "(0001)", "note": "Its cell has 72 sites. In r²SCAN the Ca adatom on (0001) forms for under 0.15 eV, so in equilibrium this face wouldn't stay as it was cut.", "r²SCAN": 0.99}, {"member": "(10-11)"}, {"member": "(11-20)"}]}]}